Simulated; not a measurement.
{"formula": "TiIrPdAl", "space_group": "I-4m2", "property": "plasma frequency and Fermi velocity", "method": {"name": "r²SCAN", "program": "The DFT code and BoltzTraP2 26.3.1", "known_error": "In our tests on 28 metals, its plasma frequencies missed the measured ones by 13% in the median and were mostly too high, most of all in the magnets Fe and FeSn, at 1.7 and 2.6 times the measured."}, "notes": ["BoltzTraP2 interpolated the bands from 851 irreducible k-points. The sums over the Fermi surface are at 300 K, without spin–orbit coupling. The plasma frequency is Drude's, unscreened. All electrons are taken to have one mean free path λ, which isn't calculated. Correlations that make electrons heavier are left out."], "values": {"plasma_frequency_eV": 2.19, "rms_fermi_velocity_1e5_m_per_s": 3.06, "resistivity_times_mean_free_path_1e-16_ohm_m2": 35.0, "lowest_plasma_frequency_eV": 1.89, "highest_plasma_frequency_eV": 2.69, "resistivity_times_mean_free_path_along_best_axis_1e-16_ohm_m2": 21.8, "resistivity_times_mean_free_path_along_worst_axis_1e-16_ohm_m2": 50.1}, "structure": {"cell": {"a": 4.042, "c": 7.1}, "sites": [["Ti", "2a", 0, 0, 0], ["Ir", "2c", 0, 0.5, 0.25], ["Pd", "2d", 0, 0.5, 0.75], ["Al", "2b", 0, 0, 0.5]], "relaxed_in": "r²SCAN", "starting_structure": "a calculated one from the Alexandria database"}, "ground_state": {"method": "r²SCAN", "program": "dft", "energy_above_hull_meV_per_atom": 27, "magnetic_order": "none"}, "notes_on_the_results": {"notes": ["The plasma frequency is 1.89 eV in the ab plane and 2.69 along c, with a root mean square of 2.19. On their own k-mesh, these sums have 0.28 states per eV and atom at the Fermi level.", "The resistivity times λ is 50.1 × 10⁻¹⁶ Ω m² in the ab plane and 21.8 along c, with a harmonic mean of 35.0."]}, "run_times": {"this_property": ["r²SCAN single point with band energies, 5 runs (4 atoms, 800 k-points): from 16 s (bands at 301 k-points) to 22 s (bands at 851 k-points) on 4 vCPUs, summing to 89 s.", "BoltzTraP2, band interpolation and Boltzmann transport, 3 runs (4 atoms): from 5 s (4 bands, 163 irreducible k-points) to 10 s (5 bands, 851 irreducible k-points) on 4 vCPUs (AMD EPYC), summing to 21 s.", "Together these used 7.3 vCPU-minutes."]}}